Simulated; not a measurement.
{"formula": "Nb2MoSn", "space_group": "P4_2/mmc", "property": "electron–phonon coupling and superconductivity", "method": {"name": "Harmonic phonons and their coupling to the electrons by linear response in r²SCAN, without spin–orbit coupling, and then the isotropic Eliashberg equations, with an assumed μ* of 0.13, the conventional value (arXiv:cond-mat/9604124), which we take at the phonons' root mean square energy", "program": "dft", "known_error": "In our tests on 39 superconductors it gave 0.3 to 5.5 times the measured transition temperature, and typically 1.3 times, on 20 its λ was typically 1.5 times the value inferred from experiment, and a few metals that hardly superconduct, or don't, got transitions of up to 12 K."}, "notes": ["The mesh of phonons stands for a supercell 16 Å wide. The electrons' smearing of 0.4 eV, with which the phonons were calculated, can hide a weak charge-density wave. For the sums over the Fermi surface, the phonons and their coupling were interpolated onto a much denser mesh.", "Our own script gets the gap at 0 K, which is Δ and not 2Δ, from the isotropic transition by Mitrović's fit, the coherence length from that gap, and the penetration depth from λ and the plasma energy, as means over directions for a crystal without defects."], "caution": "Some of these results are doubtful; see the notes after them.", "values": {"electron_phonon_coupling_lambda": 0.61, "lambda_by_the_element_that_moves": {"Nb": 0.38, "Mo": 0.12, "Sn": 0.11}, "three_lowest_branches_share_of_lambda_percent": 14, "most_strongly_coupled_share_of_the_zone_that_gives_half_of_lambda_percent": 19, "superconducting_temperature_K": 3.4, "superconducting_temperature_at_other_mu_star_K": {"0.10": 5.0, "0.16": 2.2}, "superconducting_temperature_anisotropic_K": 4.1, "superconducting_temperature_by_mcmillans_formula_K": 3.8, "superconducting_temperature_by_allen_and_dynes_formula_K": 3.9, "superconducting_gap_meV": 0.53, "gap_spread_percent": 76, "london_penetration_depth_nm": 110, "coherence_length_nm": 68, "sommerfeld_coefficient_with_phonon_enhancement_mJ_per_K2_per_mol_of_formula_units": 7.3, "states_of_both_spins_at_fermi_level_per_eV_per_atom": 0.48, "plasma_energy_eV": 2.3, "root_mean_square_fermi_speed_1e6_m_per_s": 0.28, "coupling_weighted_logarithmic_mean_phonon_energy_meV": 19, "coupling_weighted_root_mean_square_phonon_energy_meV": 22, "lambda_times_mean_square_phonon_energy_meV2": 280, "phonon_energy_below_which_half_of_lambda_lies_meV": 21, "highest_phonon_energy_meV": 33}, "structure": {"cell": {"a": 5.218, "c": 5.24}, "sites": [["Nb", "4j", 0.2504, 0, 0], ["Mo", "2f", 0.5, 0.5, 0.25], ["Sn", "2c", 0, 0.5, 0]], "relaxed_in": "r²SCAN", "starting_structure": "a guess, made by putting other elements into another crystal's structure, and relaxing or resizing it with learned potentials"}, "ground_state": {"method": "r²SCAN", "program": "dft", "energy_above_hull_meV_per_atom": 0, "magnetic_order": "none"}, "notes_on_the_results": {"notes": ["The anisotropic transition temperature is from equations that let the gap vary over the Fermi surface, and follow the density of states away from the Fermi level. At a quarter of that temperature, the middle 90% of the states at the Fermi level have gaps of 0.34 to 0.78 meV, a spread of 76% of their mean.", "With an eighth of the points on the mesh for the Fermi surface, λ comes out 4% lower, and the transition 0.5 K lower. The full mesh's density of states is within 3% of the converged one. The phonons' own mesh wasn't refined. The phonons were calculated directly at none of the wavevectors that would double the primitive cell, so an instability there could be missed."]}, "run_times": {"this_property": ["r²SCAN single point, 2 runs (8 atoms): 7 s (54 k-points) and 18 s (588 k-points) on 4 vCPUs (Intel Xeon).", "r²SCAN relaxation (8 atoms, 250 k-points, 2 steps): 14 s on 4 vCPUs (Intel Xeon).", "r²SCAN DFPT electron–phonon coupling with its ground state, Boltzmann resistivity and Eliashberg equations (8 atoms, 6×6×6 k-mesh, 3×3×3 q-mesh, 16×16×16 fine k- and q-mesh): 12 min on 60 vCPUs (Intel Xeon).", "Together these used 12 vCPU-hours."]}}